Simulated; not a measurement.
{"title": "Diffusion of Mo through RhSi, by Rh vacancies", "series": ["Guests in RhSi, on the Rh site", "Mo in silicides, on a metal's site"], "method": "Plane-wave PAW DFT in our DFT code, in a neutral periodic cell of the ideal crystal, of fixed size, at 0 K, with no zero-point energy or spin–orbit coupling. The learned potential PET-OMat-S 1.0 proposed starting structures, and gives none of the values. r²SCAN relaxed them with quicker settings: a 2×2×2 k-mesh, a smearing of 0.2 eV, coarser grids, larger cores for a host's late metals, and plane waves that fade out around 390 eV. r²SCAN's energies are single points at those structures, on a 6×6×5 mesh (interpolated from a coarser one) with that cutoff at 450 eV and a search for lower electronic and magnetic states, and are extrapolated from a smearing of 0.1 eV to none. PBEsol, RPBE and optB86b-vdW gave single points on the coarse mesh, with spin only where r²SCAN has moments and with those structures stretched to each one's own lattice, and take r²SCAN's correction for the mesh.", "search": "The potential found 16 forms and tried 79 paths between them. r²SCAN then made 15 relaxations, screened the saddles that could matter by single points, and made 12 climbing-image elastic bands, from bent starts. No saddle's vibrations were calculated. The search allows one vacancy, within 5.2 Å of the guest, and at most one host atom on a wrong site, so it leaves out clusters of vacancies. This is diffusion through the perfect lattice, while in a real film grain boundaries are often much faster.", "definitions": "The migration barrier is the highest saddle of the lowest path found on which the guest can travel without end, over the defect's lowest form. The pair has to travel as a whole, so the vacancy must also get round the guest, or leave it and come back. A binding energy is positive where the two attract. The activation energies are the highest saddle over the lone guest on its site, with and without the cost of making the vacancy, and hold at low temperature while few guests are paired. But where a vacancy costs less than the binding energy, most guests on these sites are paired in equilibrium, so the one with equilibrium vacancies counts from the pair, and equals the migration barrier. Clusters aren't allowed for. A guest that prefers another sort of site has to pay that difference too. A removed host atom goes to a reservoir at either of two limits. Each is where the host meets that pure element (face-centred cubic Rh; diamond-cubic Si) or, if that comes first, where the other element's vacancies cost nothing. Each method has its own limits, which are named as in r²SCAN. These are outer bounds, which ignore antisites, the host's other compounds and any that the guest would form. A relaxation volume is by how much the defect would swell the crystal at a fixed shape (which the bulk modulus also assumes), and directions are on the conventional cell's three axes.", "known_errors": "Against measurements, the main method's activation energies with equilibrium vacancies, taken at a pure element's chemical potential or midway between the two and not at these records' narrower limits, were 51% off on average (2.25 eV, and at worst 101% too high, for Mo in MoSi₂) for 10 cases in TiC, ZrC, NbC, NiAl, MoSi₂, TiSi₂, CoSi₂ and TiN, and 9 were too high. That misses our mark for the values. The other functionals erred alike. The cell's size and the search's limits explain a part. The rest, which wasn't tested, is probably that real samples are off stoichiometry, and diffuse by clusters of defects or along boundaries. So diffusion in a real film may be many decades faster. The barrier wasn't checked apart from the other terms. In tests, a final mesh 1.6 times as dense moved 9 barriers by 0.01 eV on average (0.4% of their size, and 0.03 eV at most), and 21 vacancies' formation energies by 0.03 eV on average (1.4% of their size, and 0.13 eV at most). Cells of twice the size moved 14 barriers by 0.09 eV on average (3.0% of their size, and 0.39 eV at most), and 12 vacancies' formation energies by 0.07 eV on average (2.3% of their size, and 0.29 eV at most). VASP in our DFT code's place moved 7 barriers by 0.01 eV on average (0.3% of their size, and 0.02 eV at most), and 4 vacancies' formation energies by 0.01 eV on average (0.3% of their size, and 0.02 eV at most). The search can miss a lower path or form. Of 53 routes that a test searched again, twice as hard and with other potentials, 4 ended with a saddle or a resting form over 0.1 eV lower, and 2 with one that much higher, by up to 23% of the barrier. Binding energies are less sure in proportion. The denser mesh moved 7 of them by 0.03 eV on average (9% of their size, and 0.06 eV at most), and the larger cells moved 10 by 0.04 eV (10%, and 0.14 eV at most).", "doubts": ["Some of these results are doubtful; see the notes after them."], "host": {"name": "RhSi", "structure": "MnP type", "space_group": "Pnma (62)", "r²SCAN lattice constants, Å": [5.545, 3.092, 6.376], "r²SCAN bulk modulus, GPa": 218, "supercell": "96 sites, at least 11.26 Å from their images", "formation energy, eV per atom": {"r²SCAN": -0.85, "PBEsol": -0.88, "RPBE": -0.79, "optB86b-vdW": -0.78}, "r²SCAN mean Bader charges, e": {"Rh": -0.81, "Si": 0.81}, "r²SCAN chemical potentials, in eV from the pure elements'": {"Rh-rich": {"Rh": 0.0, "Si": -1.69}, "Si-rich": {"Rh": -1.69, "Si": 0.0}}}, "values": {"migration barrier, eV": {"r²SCAN": 2.85, "PBEsol": 2.78, "RPBE": 2.55, "optB86b-vdW": 2.63}, "vacancy's formation energy, eV": {"against pure Rh": {"r²SCAN": 2.96, "PBEsol": 2.87, "RPBE": 2.72, "optB86b-vdW": 2.73}, "Rh-rich": {"r²SCAN": 2.96, "PBEsol": 2.87, "RPBE": 2.72, "optB86b-vdW": 2.73}, "Si-rich": {"r²SCAN": 1.27, "PBEsol": 1.1, "RPBE": 1.14, "optB86b-vdW": 1.16}}, "activation energy with equilibrium vacancies, eV": {"Rh-rich": {"r²SCAN": 5.57, "PBEsol": 5.45, "RPBE": 5.05, "optB86b-vdW": 5.14}, "Si-rich": {"r²SCAN": 3.88, "PBEsol": 3.68, "RPBE": 3.47, "optB86b-vdW": 3.57}}, "binding energy of the lowest pair, eV": {"r²SCAN": 0.25, "PBEsol": 0.21, "RPBE": 0.21, "optB86b-vdW": 0.23}, "activation energy at a fixed concentration of vacancies, eV": {"r²SCAN": 2.61, "PBEsol": 2.57, "RPBE": 2.33, "optB86b-vdW": 2.4}, "r²SCAN binding energy of a pair 4.51 Å apart, partly with the quicker settings, eV": 0.13, "the path's highest hop that moves the guest": {"in which": "the guest moves 2.85 Å", "its top over the lowest pair, eV": {"r²SCAN": 2.65, "PBEsol": 2.95, "RPBE": 2.55, "optB86b-vdW": 2.63}}, "directions": "That barrier is for travel along [0 1 0] or any equivalent. A vacancy that goes further than 5.2 Å from the guest wasn't tried, and might open more directions at that barrier.", "migration barrier within the (0 0 1) plane or any equivalent (an upper bound), eV": {"r²SCAN": 3.02, "PBEsol": 2.97, "RPBE": 2.67, "optB86b-vdW": 2.84}, "migration barrier in all three dimensions (an upper bound), eV": {"r²SCAN": 3.72, "PBEsol": 3.65, "RPBE": 3.31, "optB86b-vdW": 3.38}, "agreement": "r²SCAN, PBEsol, RPBE and optB86b-vdW put the migration barrier from 2.55 to 2.85 eV, a spread of 11% of r²SCAN's value."}, "rates": {"about": "Each is log₁₀ of a rate in s⁻¹, as ν exp(−E/kT) with that functional's energy. ν is 3.6 THz, the frequency in a sine-shaped well of the limiting hop's r²SCAN height, length and mass. That leaves out the entropy and the number of equivalent hops, which can add two or more decades, and an error of 0.1 eV is 0.75 decades at 400 °C.", "one pair's passages over the highest saddle": {"100 °C": {"r²SCAN": -26.0, "PBEsol": -25.0, "RPBE": -21.8, "optB86b-vdW": -22.9}, "400 °C": {"r²SCAN": -8.8, "PBEsol": -8.3, "RPBE": -6.5, "optB86b-vdW": -7.1}, "800 °C": {"r²SCAN": -0.8, "PBEsol": -0.5, "RPBE": 0.6, "optB86b-vdW": 0.2}}}, "the lowest form, in r²SCAN": {"form": "The guest is on a site of Rh, 0.06 Å from its centre. Empty site: Rh (4.1 Å from the guest).", "guest's nearest atoms' distances, Å": {"Si": [2.43, 2.46, 2.5, 2.53, 2.53, 2.54], "Rh": [2.82, 2.93, 3.02, 3.03, 3.03, 3.08]}, "guest's Bader charge, e": 0.37, "guest's Bader volume, Å³": 14.7, "guest's moment, μB": 0.67, "relaxation volume, Å³": -0.3, "atoms around the guest (x y z from it, Å)": "Si -1.17 1.49 1.52; Si -1.09 -1.56 1.56; Si -1.85 -0.02 -1.69; Si 0.96 0.00 2.34; Si 1.74 1.56 -0.97; Si 1.72 -1.59 -0.97; Rh 2.76 -0.02 0.59; Rh -2.87 -0.02 0.57; Rh -0.07 1.54 -2.60; Rh -0.04 3.03 0.03; Rh -0.07 -1.54 -2.61; Rh -0.04 -3.08 -0.01"}, "the highest saddle, in r²SCAN": {"on a hop in which": "an atom of Rh moves 3.13 Å", "that atom's nearest atoms' distances, Å": {"Si": [2.18, 2.31, 2.55, 2.55], "Rh": [2.7]}, "guest's nearest atoms' distances, Å": {"Si": [2.44, 2.47, 2.47, 2.48, 2.48, 2.53], "Rh": [2.92, 2.94, 2.97, 2.97, 3.07, 3.07]}, "guest's Bader charge, e": 0.31, "guest's Bader volume, Å³": 14.7, "guest's moment, μB": 0.0, "relaxation volume, Å³": 3.5, "atoms around the guest (x y z from it, Å)": "Si -1.83 0.00 -1.62; Si 1.75 -1.52 -0.86; Si 1.75 1.52 -0.86; Si -1.08 -1.51 1.63; Si -1.08 1.51 1.63; Si 0.92 0.00 2.36; Rh 2.81 0.00 0.79; Rh -2.86 0.00 0.67; Rh 0.04 1.52 -2.55; Rh 0.04 -1.52 -2.55; Rh -0.02 -3.07 0.07; Rh -0.02 3.07 0.07"}, "path": {"about": "Energies here are r²SCAN's with the quicker settings, over form A, which is the lowest with the final ones. These hops can be repeated without end, and each round advances the guest by 1.55 Å along [0 1 0] on average.", "forms": {"A": {"energy, eV": 0.0, "form": "The guest is on a site of Rh, 0.06 Å from its centre. Empty site: Rh (4.1 Å from the guest)."}, "B": {"energy, eV": 0.1, "form": "The guest is on a site of Rh, 0.09 Å from its centre. Empty site: Rh (4.4 Å from the guest)."}, "C": {"energy, eV": 0.17, "form": "The guest is on a site of Rh, 0.09 Å from its centre. Empty site: Rh (2.9 Å from the guest)."}}, "hops": [{"from": "B", "to": "B", "in which": "an atom of Rh moves 3.13 Å", "top, eV": 2.85}, {"from": "B", "to": "C", "in which": "an atom of Rh moves 2.75 Å", "top, eV": 2.64}, {"from": "C", "to": "C", "in which": "the guest moves 2.85 Å", "top, eV": 2.62}, {"from": "C", "to": "B", "in which": "an atom of Rh moves 2.75 Å", "top, eV": 2.64}]}, "notes_on_the_results": {"doubts": ["A host atom's hop limits the path, and atoms can take wrong sites well under its top. Cycles with two host atoms on wrong sites weren't tried, so the barrier is an upper bound."]}, "run_times": ["r²SCAN relaxation of the perfect supercell, in our DFT code (96 atoms): 36 s on 16 vCPUs (AMD EPYC).", "r²SCAN single points at the full cutoff, on the fine mesh with a search for lower electronic states, and on the coarse mesh, in our DFT code, 14 runs (95 to 96 atoms): 24 to 75 s each on one H100.", "single points in PBEsol, RPBE, optB86b-vdW, in our DFT code, 4 runs (95 to 96 atoms): 8 to 128 s each on one H100.", "relaxations of a reference crystal or molecule in each functional, in our DFT code, 8 runs (1 to 8 atoms): 5 to 69 s each on 8 vCPUs (AMD EPYC).", "a search for forms and paths with the learned potential PET-OMat-S 1.0, which only proposes structures (95 atoms): 541 s on 8 vCPUs (AMD EPYC).", "a stretch of the search for the lowest path, which is many r²SCAN relaxations and elastic bands, in our DFT code (95 atoms): 417 s on one H100.", "a search for single sites' forms with the learned potential PET-OMat-S 1.0, which only proposes structures, 2 runs (95 to 96 atoms): 41 to 259 s each on 4 vCPUs (AMD EPYC).", "r²SCAN relaxations of one site, in our DFT code, 2 runs (95 to 96 atoms): 76 to 177 s each on 8 vCPUs (AMD EPYC, AMD EPYC 9755)."]}